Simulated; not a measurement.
{"formula": "CaScPt2Al", "space_group": "I-4m2", "property": "orbital make-up of the electronic states", "method": {"name": "r²SCAN, with Löwdin's projections of the states", "program": "our DFT code", "known_error": "In our tests on 61 crystals, our DFT code and VASP agreed within 0.05 eV on a centre and 1 point on a share nine times in ten, but another choice of orbitals often changes a share by 10 to 60% of itself, and typically moves a centre by 0.1 eV, or by 0.3 for an early metal's d and 0.7 for a metal's p."}, "notes": ["Our DFT code projects the states on free atoms' orbitals, made orthogonal by Löwdin's method, and our own script averages over energy, so counts and shares are approximate.", "A shell's centre is the mean energy of the middle 80% of its filled states, over all its element's atoms, and its marks are the means around their 10% and 90% points. Its count includes its share of the bonds, so a formally empty shell has one too.", "Energies are from the Fermi level, and states are counted down to −12 eV, or −17 for Sc 3d and Al 3p. A shell may have gaps between its marks, so its centre is a mean and needn't be a level. Weight in a distant band can pull a mark far out, and the centre too.", "Densities of states are of both spins, and are converged to about 5%, except beside narrow peaks and in dips. Those at the Fermi level are averaged over about 0.1 eV, so beside a steep edge they take in its tail.", "The rest of the states lies in shells that aren't named, such as most elements' outer s, or in no orbital, as between the atoms. Most metals' empty p shells aren't projected on, so their neighbours' counts and shares take in part of that weight.", "The empty d shell of Ca is projected on for the shares, and not for the counts.", "The d shells of Ca and Sc are wide enough to take in part of the neighbours' states, so their weight in the filled states and at the Fermi level can be too high.", "These states are calculated without spin–orbit coupling, which would split Pt 5d."], "values": {"filled_shells": {"Sc 3d": {"electrons_per_atom": 1.9, "centre_eV": -2.81, "lower_mark_eV": -5.1, "upper_mark_eV": -0.3}, "Pt 5d": {"electrons_per_atom": 9.1, "centre_eV": -3.78, "lower_mark_eV": -4.8, "upper_mark_eV": -2.7}, "Al 3p": {"electrons_per_atom": 2.4, "centre_eV": -3.25, "lower_mark_eV": -5.6, "upper_mark_eV": -0.4}}, "states_at_the_fermi_level_per_eV_per_atom": 0.48, "mean_states_per_eV_per_atom_in_ranges_from_the_fermi_level": {"−1.5 to 0 eV": 0.38, "−0.3 to 0 eV": 0.55, "0 to 0.3 eV": 0.53, "0 to 1.5 eV": 0.59}, "shares_at_the_fermi_level_percent": {"Sc 3d": 25, "Al 3p": 22, "Ca 3d": 14, "Pt 5d": 14, "the rest": 26}, "states_at_the_fermi_level_per_eV_per_atom_of_its_element": {"Ca 3d": 0.33, "Sc 3d": 0.59, "Pt 5d": 0.16, "Al 3p": 0.53}}, "structure": {"cell": {"a": 4.19, "c": 11.628}, "sites": [["Ca", "2a", 0, 0, 0], ["Sc", "2c", 0, 0.5, 0.25], ["Pt", "4e", 0, 0, 0.3856], ["Al", "2d", 0, 0.5, 0.75]], "relaxed_in": "r²SCAN", "starting_structure": "a calculated one from the Alexandria database"}, "ground_state": {"method": "r²SCAN", "program": "our DFT code", "energy_above_hull_meV_per_atom": 67, "magnetic_order": "none"}, "notes_on_the_results": {"notes": ["Within 1.5 eV of the Fermi level the density of states, per eV and atom and averaged over about 0.1 eV, is highest (0.79) at +0.65 eV. It stays above half of that from −0.78 to +1.38 eV. Within 1.5 eV of the Fermi level it is lowest (0.20) at −1.10 eV."]}, "run_times": {"this_property": ["Our DFT code, r²SCAN single point with density of states, 2 runs (5 atoms, 9×9×9 k-mesh, 17×17×17 k-mesh for the density of states): 57 to 61 s each on 4 vCPUs (AMD EPYC).", "Of these, the runs added for the analysis of the shells (methods run: r²SCAN) used 4.1 vCPU-minutes.", "Of these, the runs added for the analysis of the Fermi level (methods run: r²SCAN) used 3.8 vCPU-minutes.", "A calculation may also rest on runs that weren't added for it."]}}